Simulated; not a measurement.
{"formula": "BaPb2CdBr8", "space_group": "P2/m", "property": "Bader charges", "method": {"name": "r²SCAN+rVV10, with Bader's analysis of the density", "program": "our DFT code", "known_error": "In our tests on over 100 crystals, our DFT code's and VASP's mean charges of an element differed by 0.01 e in the median, and by about 0.3 e at most, in perchlorates, where our DFT code's match a calculation with all the electrons."}, "notes": ["Sites are numbered by element in the order of the structure's list, and are given only where an element's atoms differ by 0.05 e or more.", "A Bader charge is not an oxidation state: in a salt it's usually smaller, and in an alloy it also counts how the atoms share the space.", "Our own script averages the atoms' charges, and gives any maximum of the density on a bond between two like atoms of a non-metal or metalloid to those atoms.", "The values leave out spin–orbit coupling.", "The remaining notes are on the crystal's structure and ground state.", "Without spin–orbit coupling, the gap in r²SCAN+rVV10 of a halide of Tl or Pb is typically about 10% too narrow.", "With spin–orbit coupling a gap in r²SCAN+rVV10 is usually too narrow, so it needn't be nearer the real one than the gap without."], "structure": {"cell": {"a": 6.776, "b": 9.023, "c": 6.978, "beta": 90.56}, "sites": [["Ba", "1a", 0, 0, 0], ["Pb", "2l", 0.5, 0.2654, 0.5], ["Cd", "1b", 0, 0.5, 0], ["Br", "2m", 0.2561, 0, 0.6223], ["Br", "2n", 0.2291, 0.5, 0.6613], ["Br", "4o", 0.2484, 0.282, 0.1408]], "relaxed_in": "r²SCAN+rVV10", "starting_structure": "a calculated one from the Alexandria database"}, "values": {"mean_charges_e": {"Ba": 1.58, "Pb": 1.23, "Cd": 1.11, "Br": -0.64}, "charges_of_unlike_sites_e": {"Br1": -0.68, "Br2": -0.6, "Br3": -0.65}, "mean_basin_volumes_Å3": {"Ba": 28.5, "Pb": 25.6, "Cd": 17.3, "Br": 40.2}}, "ground_state": {"method": "r²SCAN+rVV10", "program": "our DFT code", "energy_above_hull_meV_per_atom": 81, "magnetic_order": "none"}, "run_times": {"this_property": ["Our DFT code, r²SCAN+rVV10 single point with Bader charges (12 atoms, 96 k-points): 19 s on 16 vCPUs (Intel Xeon)."]}}